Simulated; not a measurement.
{"formula": "Rb2Mg(TeO3)2", "space_group": "R-3m", "property": "refractive index and optical absorption", "method": {"name": "r²SCAN by independent particles, moved to HSE06's gap, without excitons, local fields, phonons or spin–orbit coupling", "program": "dft", "known_error": "In our tests on 54 crystals with direct gaps over 1.2 eV, it missed the refractive index measured below the gap by 3% on average, while Abbe numbers were about a quarter too high, and absorption near the edge was often only half the measured."}, "notes": ["Local fields, which are strong in a molecule or a molecular ion, would lower the index most along its bonds, and can halve the birefringence. If p, d or f levels of Te form a band edge, spin–orbit coupling mixes them, which can brighten a weak or forbidden transition, though not one that parity forbids.", "Coordinates of k are in the reciprocal axes of the conventional cell.", "The remaining notes are on the crystal's structure and ground state.", "The gap in r²SCAN is typically 20 to 30% too narrow, by our tests."], "values": {"refractive_index_at_long_wavelengths": 1.83, "electronic_permittivity": 3.34, "refractive_index_at_589_nm": 1.87, "refractive_index_at_589_nm_by_polarisation": {"across c": 1.93, "along c": 1.74}, "birefringence_at_long_wavelengths": 0.162, "birefringence_at_589_nm": 0.182, "abbe_number": 30, "onset_of_direct_absorption_at_1_per_μm_eV": 5.17, "onset_above_band_gap_eV": 0.04, "onset_of_direct_absorption_at_10_per_μm_eV": 5.18, "direct_absorption_at_589_nm_per_μm": 0, "efficiency_of_an_ideal_solar_cell_0.5_μm_thick_by_direct_absorption_percent": 0.0}, "structure": {"cell": {"a": 5.843, "c": 19.674}, "sites": [["Rb", "6c", 0, 0, 0.1856], ["Mg", "3a", 0, 0, 0], ["Te", "6c", 0, 0, 0.3606], ["O", "18h", 0.1661, 0.8339, 0.5981]], "relaxed_in": "r²SCAN", "starting_structure": "a calculated one, made by putting other elements into a structure from the Materials Project or the Crystallography Open Database and relaxing it with the learned potential PET-OMat"}, "ground_state": {"method": "r²SCAN", "program": "dft", "energy_above_hull_meV_per_atom": 24, "magnetic_order": "none"}, "notes_on_the_results": {"notes": ["Every transition is moved up by 0.80 eV, which makes the least direct gap 5.17 eV, as in HSE06. The band gap in HSE06 is 5.13 eV, and without phonons nothing is absorbed between the two.", "The transition across r²SCAN's least direct gap, at a point near k = (0.36, 0.34, 0.01), is weak: its Kane energy 2|p|²/m is 0.87 eV, as a mean over polarisations (1.3 across c and 0.06 along c). The first transition at that point whose mean Kane energy is 1 eV or more lies 2.40 eV higher. But absorption is strong just above that gap, so the transition across the least direct gap doesn't describe the edge.", "The polarisations' onsets lie close together: their spread, from where one reaches 1 per μm to where all do, is 0.05 eV.", "Up to 12 eV, the mean ε₂, smoothed by 0.1 eV, has 6 peaks, of which the lowest in energy and the most prominent are 3.4 at 5.8 eV, 3.9 at 7.7 eV, 4.8 at 8.3 eV and 4.4 at 8.9 eV.", "The onsets share the error of HSE06's gap. In our tests on crystals other than halides to which it gave 4 to 6 eV, HSE06 missed 14 measured band gaps by 0.4 eV on average, nearly always too narrow, and 28 edges of absorption by as much, either way."]}, "run_times": {"this_property": ["HSE06 single point with band energies (11 atoms, 25 k-points, bands at 5 k-points): 15 s on 16 vCPUs (Intel Xeon).", "r²SCAN single point with independent-particle optics (11 atoms, 108 k-points, 88 bands, k·p interpolation between the k-points): 35 s on 4 vCPUs (Intel Xeon).", "r²SCAN single point with independent-particle optics (11 atoms, 108 k-points, 1 k-point for the optics, 22 empty bands): 13 s on 4 vCPUs (Intel Xeon).", "Together these used 7.2 vCPU-minutes."]}}